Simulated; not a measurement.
{"formula": "Y12Fe5C15", "space_group": "P-62m", "property": "magnetic ground state among collinear orders", "method": {"name": "r²SCAN", "program": "dft", "known_error": "On metals of V to Ni other than oxides and halides in our tests, it told rightly whether a magnet has a net moment or is an antiferromagnet in 82 of 96, made strong magnets' net moments 14% too large on average, and gave moments to 13 of 22 that have no magnetic order. Its competing phases and elements may have used any of our builds. Put on one zero, their energies agreed within 0.13 meV per atom in nine of ten, but about one magnetic run in fifty ended in another state."}, "notes": ["The moments are spins alone, and a site's is that within a sphere whose radius is about 0.4 of its atom's shortest bond.", "A label such as Y1 counts that element's sites, in the structure's order.", "Plain r²SCAN's moments in the antiferromagnetic metals that we tested were about right where the measured ones are large, but 1 to 2 μB too high where those are about 2 μB or less. Plain r²SCAN also gives moments, small or large, to many metals that have no magnetic order."], "caution": "Some of these results are doubtful; see the notes after them.", "structure": {"cell": {"a": 10.453, "c": 5.063}, "sites": [["Y", "3f", 0.2098, 0, 0], ["Y", "3f", 0.5678, 0, 0], ["Y", "6k", 0.1851, 0.4546, 0.5], ["Fe", "2c", "1/3", "2/3", 0], ["Fe", "3g", 0.8448, 0, 0.5], ["C", "3g", 0.1993, 0, 0.5], ["C", "3g", 0.5474, 0, 0.5], ["C", "3g", 0.6755, 0, 0.5], ["C", "6j", 0.1938, 0.4757, 0]], "relaxed_in": "r²SCAN", "starting_structure": "a calculated one from the Alexandria database"}, "values": {"magnetic_order": "antiferromagnetic", "kind_of_order_is_decided_in_this_method": true, "net_moment_μB_per_formula_unit": 0.0, "site_moments_μB": {"Y1": 0.0, "Fe1": [1.35, -1.35, 1.32, -1.32], "Fe2": [1.46, -1.46, 1.43, -1.43, 1.34, -1.34], "C1": [0.03, -0.03, 0.0], "C3": [0.04, -0.04], "C4": 0.0}, "list_of_orders": [{"order": "the ground state's order (spins opposed in 2/3 of the Fe2–Fe2 pairs at 2.79 Å and 1/6 of the Fe1–Fe2 pairs at 5.34 Å)", "energy_meV_per_magnetic_atom": -16.5}, {"order": "spins opposed in 2/3 of the Fe2–Fe2 pairs at 2.79 Å and half of the Fe1–Fe2 pairs at 5.34 Å", "energy_meV_per_magnetic_atom": -5.7}, {"order": "spins opposed in 2/3 of the Fe2–Fe2 pairs at 2.79 Å and 1/3 of the Fe1–Fe2 pairs at 5.34 Å", "energy_meV_per_magnetic_atom": -4.6}, {"order": "parallel spins", "energy_meV_per_magnetic_atom": 0}]}, "ground_state": {"method": "r²SCAN", "program": "dft", "energy_above_hull_meV_per_atom": 0}, "notes_on_the_results": {"notes": ["By their coarse meshes of k-points, the list's energies can be several meV off.", "Spins are opposed in 2/3 of the Fe2–Fe2 pairs at 2.81 Å.", "This is the lowest state found from 20 collinear starts. The list's distances and energies, per Fe, are from rougher runs with fewer k-points, on the structure relaxed from parallel spins. With the two compared states relaxed and with the full k-points, this state lies 22 meV per Fe below parallel spins. The list leaves out further states, from −2.4 up.", "By our own fit to the orders' energies, the couplings compete. So a non-collinear order, which this search leaves out, is likely to be lower.", "In its magnetic order, a distortion shifts atoms by up to 0.03 Å, which is averaged out in the structure that is given."]}}